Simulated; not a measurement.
{"formula": "Ag8SiS6", "space_group": "Pmn2_1", "property": "Bader charges", "method": {"name": "r²SCAN, with Bader's analysis of the density", "program": "our DFT code", "known_error": "In our tests on over 100 crystals, our DFT code's and VASP's mean charges of an element differed by 0.01 e in the median, and by about 0.3 e at most, in perchlorates, where our DFT code's match a calculation with all the electrons."}, "notes": ["Sites are numbered by element in the order of the structure's list, and are given only where an element's atoms differ by 0.05 e or more.", "A Bader charge is not an oxidation state: in a salt it's usually smaller, and in an alloy it also counts how the atoms share the space.", "Our own script averages the atoms' charges, and gives any maximum of the density on a bond between two like atoms of a non-metal or metalloid to those atoms.", "The remaining notes are on the crystal's structure and ground state.", "r²SCAN puts Cu's and Ag's filled d levels too high, so such a compound's gap is typically 0.6 to 1.1 eV too narrow, and can close."], "values": {"mean_charges_e": {"Ag": 0.39, "Si": 2.66, "S": -0.96}, "charges_of_unlike_sites_e": {"Ag1": 0.43, "Ag2": 0.34, "Ag3": 0.4, "Ag4": 0.39, "Ag5": 0.38, "S1": -0.7, "S2": -1.09, "S3": -0.7, "S4": -1.08, "S5": -1.1}, "mean_basin_volumes_Å3": {"Ag": 19.0, "Si": 5.8, "S": 23.3}}, "structure": {"cell": {"a": 7.632, "b": 7.439, "c": 10.487}, "sites": [["Ag", "2a", 0, 0.1264, 0], ["Ag", "2a", 0, 0.2131, 0.4437], ["Ag", "4b", 0.2005, 0.6426, 0.1191], ["Ag", "4b", 0.2031, 0.6056, 0.8286], ["Ag", "4b", 0.2042, 0.0297, 0.2314], ["Si", "2a", 0, 0.7466, 0.4835], ["S", "2a", 0, 0.3062, 0.2122], ["S", "2a", 0, 0.5151, 0.6065], ["S", "2a", 0, 0.7883, 0.9662], ["S", "2a", 0, 0.9752, 0.607], ["S", "4b", 0.2321, 0.7456, 0.369]], "relaxed_in": "r²SCAN", "starting_structure": "a calculated one from the Alexandria database"}, "ground_state": {"method": "r²SCAN", "program": "our DFT code", "energy_above_hull_meV_per_atom": 0, "magnetic_order": "none"}, "run_times": {"this_property": ["Our DFT code, r²SCAN single point with Bader charges (30 atoms, 72 k-points): 41 s on 16 vCPUs (Intel Xeon)."]}}